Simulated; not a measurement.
{"formula": "La2CuAsS5", "space_group": "Cmc2_1", "property": "Bader charges", "method": {"name": "r²SCAN, with Bader's analysis of the density", "program": "our DFT code", "known_error": "In our tests on over 100 crystals, our DFT code's and VASP's mean charges of an element differed by 0.01 e in the median, and by about 0.3 e at most, in perchlorates, where our DFT code's match a calculation with all the electrons."}, "notes": ["Sites are numbered by element in the order of the structure's list, and are given only where an element's atoms differ by 0.05 e or more.", "A Bader charge is not an oxidation state: in a salt it's usually smaller, and in an alloy it also counts how the atoms share the space.", "Our own script averages the atoms' charges, and gives any maximum of the density on a bond between two like atoms of a non-metal or metalloid to those atoms.", "The remaining notes are on the crystal's structure and ground state.", "r²SCAN puts Cu's and Ag's filled d levels too high, so such a compound's gap is typically 0.6 to 1.1 eV too narrow, and can close."], "values": {"mean_charges_e": {"La": 1.9, "Cu": 0.45, "As": 0.88, "S": -1.03}, "charges_of_unlike_sites_e": {"S1": -0.85, "S2": -1.01, "S3": -0.99, "S4": -1.2, "S5": -1.09}, "mean_basin_volumes_Å3": {"La": 20.6, "Cu": 13.5, "As": 17.3, "S": 25.6}}, "structure": {"cell": {"a": 4.062, "b": 17.313, "c": 11.367}, "sites": [["La", "4a", 0, 0.1175, 0], ["La", "4a", 0, 0.1215, 0.3764], ["Cu", "4a", 0, 0.2455, 0.5748], ["As", "4a", 0, 0.4098, 0.2099], ["S", "4a", 0, 0.0355, 0.6229], ["S", "4a", 0, 0.3014, 0.3625], ["S", "4a", 0, 0.3091, 0.0368], ["S", "4a", 0, 0.3538, 0.6854], ["S", "4a", 0, 0.4919, 0.3892]], "relaxed_in": "r²SCAN", "starting_structure": "a calculated one from the Alexandria database"}, "ground_state": {"method": "r²SCAN", "program": "our DFT code", "energy_above_hull_meV_per_atom": 109, "magnetic_order": "none"}, "run_times": {"this_property": ["Our DFT code, r²SCAN single point with Bader charges (18 atoms, 120 k-points): 57 s on 4 vCPUs (AMD EPYC)."]}}